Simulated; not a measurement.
{"formula": "LaIrAl", "space_group": "Pnma", "property": "optical response and colour of a metal", "method": {"name": "r²SCAN", "program": "dft", "known_error": "In our tests on 21 metals, its reflectance near 633 nm missed the measured one by 4 percentage points in the median, but by 19 to 28 in copper, TiN and AuAl₂, and in an earlier test by 38 in VN."}, "notes": ["The spectrum is that of independent particles, without local fields or spin–orbit coupling. The free electrons' damping isn't calculated, but taken as 0.1 eV. The transitions between bands are smeared by 0.1 eV, and their lifetimes, which would smooth peaks and dips, are left out.", "A reflectance is a flat surface's at normal incidence, and the colour is that of its mirror reflection in daylight. They and ε are means over polarisations. The film is free-standing and has that mean ε, and the sunlight is AM1.5G. The sphere is far smaller than the wavelength, and a value for a range is a mean over photon energy.", "r²SCAN misplaces the f levels of La, so the transitions from or to them are unreliable.", "The lowest plasmon is taken as the first energy at which ε₁ rises through zero with an ε₂ under 2, or under 5 if that zero is sharp. The strongest peak of energy loss can lie far higher. Over 8 eV ε₁ often grazes zero, so the plasmon can be many eV wide, and another zero could have counted. Its energy hasn't been tested against measurement."], "structure": {"cell": {"a": 7.178, "b": 4.281, "c": 8.208}, "sites": [["La", "4c", 0.0368, 0.25, 0.1811], ["Ir", "4c", 0.2762, 0.25, 0.8847], ["Al", "4c", 0.131, 0.25, 0.5585]], "relaxed_in": "r²SCAN", "starting_structure": "a calculated one from the Alexandria database"}, "values": {"unscreened_plasma_energy_of_free_electrons_eV": 3.63, "least_unscreened_plasma_energy_over_polarisations_eV": 2.5, "polarisation_of_plasmon_and_onset": "along b", "lowest_plasmon_eV": 14.11, "interband_onset_eV": null, "reflectance_percent": {"450 nm": 50, "550 nm": 50, "633 nm": 52, "650 nm": 53}, "permittivity_at_633_nm": {"ε1": -0.64, "ε2": 16}, "interband_ε2": {"0.5 eV": 49, "0.75 eV": 35, "1 eV": 46, "1.25 eV": 35, "1.5 eV": 27, "2 eV": 16, "3 eV": 14, "5 eV": 9.5}, "plasmonic_quality_−ε1/ε2_at_633_nm": 0.04, "colour_CIELAB": {"L*": 76, "a*": 0, "b*": 0, "C*": 0}, "sunlight_absorbed_by_an_opaque_piece_percent": 42, "daylight_through_a_10_nm_film_percent": 26, "width_of_hyperbolic_range_eV": 0.0, "absorption_of_a_small_sphere_in_water_um2_per_um3": {"400 to 700 nm": 15, "700 to 1350 nm": 4.8}, "mean_interband_ε2_from_800_to_2500_nm": 37}, "ground_state": {"method": "r²SCAN", "program": "dft", "energy_above_hull_meV_per_atom": 0, "magnetic_order": "none"}, "notes_on_the_results": {"notes": ["The free electrons' plasma energy is 3.63 eV (3.7 along a, 4.4 along b and 2.5 along c). The plasmon is given for light polarised along b, where the crystal conducts best. That polarisation's ε₁ first rises through zero at 0.96 eV, but with an ε₂ of 43 that is too damped to count as a plasmon. The lowest zero that is sharp, or has little loss, is the plasmon at 14.11 eV.", "Up to 8 eV, the mean ε₂ of the transitions between bands has a local peak of 47 at 1.0 eV. For light polarised along b, the ε₂ of the transitions between bands is already over 1 at 0.3 eV, the lowest energy that is looked at, so no onset is given. A clear window, in which it stays under 1 just above the plasmon, is looked for only where the plasmon lies under 5 eV.", "At 633 nm, by axis, ε is −3.3 + 16i along a, −2.2 + 16i along b and 3.6 + 17i along c. Depending on the polarisation, it reflects 55% along a, 53% along b and 48% along c, a contrast of 7 points.", "The absorption of a small sphere of it in water has no strong, clear peak between 0.5 and 5 eV, but rises to 54 μm² per μm³ by 5 eV. The sphere's plasmon needs ε₁ near −3.5 and a small ε₂.", "From 2.25 eV to 3.29 eV, ε₁ is negative for one polarisation and positive for another, and that is the widest of several such stretches. But to count as hyperbolic it has to be larger in size than ε₂ in both, and no such range is 0.05 eV wide. Within that stretch it comes nearest at 2.52 eV, where ε is −0.31 + 16i along a, −4.0 + 18i along b and 4.3 + 20i along c."]}, "run_times": {"this_property": ["r²SCAN single point with independent-particle optics (12 atoms, 240 k-points, 120-point k-mesh for the optics, 204 bands, k·p interpolation between the k-points): 3.0 min on 4 vCPUs (AMD EPYC)."]}}